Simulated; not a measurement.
{"subject": "Diffusion of Ru along the Σ13 (320)[001] symmetric tilt boundary of Cu (fcc)", "series": ["Solutes and the host's own atoms diffusing along the Σ13 (320)[001] symmetric tilt boundary of Cu (fcc), in which the moving element changes", "Diffusion of Ru along grain boundaries of Cu (fcc), in which the boundary changes", "Diffusion of Ru along the Σ13 (320)[001] symmetric tilt boundary of metals, in which the host changes"], "method": "Plane-wave PAW r²SCAN, at a cutoff of 450 eV, with no spin–orbit coupling, zero-point energy, tunnelling or entropy. The periodic cell has 150 sites and one defect, 8.4 Å from its images. Its size is fixed, as are the atoms at its second boundary, 12.6 Å away. The perfect crystal's cell has 108 sites, and meshes that are about as dense. A learned potential proposed the defect's forms and the hops between them, some of several atoms at once, within about 4.5 Å of the boundary. An optimiser of ours then relaxed on r²SCAN's forces the forms that might be lowest, and the forms and saddles of the lowest routes, aiming at 0.03 eV/Å, on 6 k-points and with a Gaussian smearing of 0.25 eV. It passed by those of the host's hops that the potential, corrected by the case's DFT results, put about 0.3 eV or more under their route's top. Hops in which atoms pass from site to site in a ring round the cell were left out. Each relaxed hop was traced from end to end, in steps that move no atom by more than about 1 Å, so a short one may have no points but its ends and its top. No frequencies were calculated. Each energy is a single point on 35 k-points, with a search for lower electronic states, extrapolated from a smearing of 0.15 eV. There the program solves a few k-points and interpolates to the rest, and the search's trials take a coarser mesh. The other methods are such single points on r²SCAN's deciding structures, on 35 k-points, scaled to their own volume of Cu: PBEsol (360 eV, lengths × 0.9964) and RPBE (360 eV, lengths × 1.0269). Lengths, charges and moments are r²SCAN's. A route is a chain of hops that carries Ru on without end, at least partly along the named direction, and its migration barrier is its highest point over that defect's lowest form. A guest and its vacancy or extra atom travel together, within about half the cell's width, so routes on which they part are left out. Each activation energy counts from the lowest state in its own cell, so where the boundary binds the mover it can have a higher one than the crystal and still carry more. An activation energy adds the cost of forming that defect from the lowest state of Ru in the same cell, with the host's atoms taken from or given to the perfect crystal.", "known_errors": "In random cases without a gap, a second search, twice as hard and on another potential, changed the easiest direction's value by 0.03 eV on average (2% of the mean value), and by over 0.1 eV in 4 of 32, and the other direction's by 0.02 eV on average (1% of the mean value), and by over 0.1 eV in 3 of 32. In tests, mostly of metals' grain boundaries, a new search in a cell of about twice the area changed the easiest direction's value by 0.15 eV on average (8% of the mean value), and by over 0.1 eV in 7 of 12, and the other direction's by 0.13 eV on average (6% of the mean value), and by over 0.1 eV in 3 of 11. One ordered boundary or interface at 0 K isn't a real one, which is more disordered and has many routes.", "lab_check": "This sort missed its lab check, of activation energies in metals. Differences between guests in one metal were off by 0.41 eV, or 148% of their measured size. Differences between metals' self-diffusion were off by 0.50 eV, or 54% of their measured size. Most guests' measurements are of the triple product, which includes segregation, and were compared with the route's top over the guest in the perfect crystal. The median of three of our higher-energy boundaries stood for a polycrystal. Each was taken in its easiest direction, though a real polycrystal needs the harder ones too.", "clean_boundary": {"method": "r²SCAN", "crystal": "fcc", "sigma": 13, "disorientation_deg": 22.62, "energy_J_m2": 0.842, "excess_volume_A": 0.23, "work_of_separation_J_m2": 3.01, "roomiest_hole_radius_A": 1.97, "roomiest_hole_radius_in_the_bulk_A": 1.79, "repeat_in_coincidence_cells": 1, "found_by": "A search of 3,648 trials on interatomic potentials, ranked by the learned PET-MAD, varied the grains' slide, the boundary's number of atoms and its repeat, at the crystal's composition. r²SCAN relaxed the lowest candidates, and this is the lowest of those that ended soundly, or the simplest that ties with it. Another form lies within 3% of its energy."}, "doubts": ["Some of these results are doubtful; see the notes after them."], "in_the_perfect_crystal": [{"defect": "Ru on a site", "searched": {"PET-MAD": {"starts": 5, "forms": 1}, "r²SCAN": {"forms": 1}}, "forms": [{"form": "A", "Ru": {"neighbours_A": {"Cu": [2.55, 2.55, 2.55, 2.55, 2.55, 2.56, 2.56, 2.56, 2.56, 2.56, 2.56, 2.56]}, "next_atom_beyond_those_A": 3.58, "Voronoi_volume_A3": 11.8, "from_the_nearest_Cu_site_A": 0.0, "Bader_charge_e": -0.25, "moment_muB": -0.0}, "over_the_lowest_form_eV": {"r²SCAN": 0.0}}], "lowest_form_over_the_lowest_state_of_Ru_here_eV": {"r²SCAN": 0.0, "PBEsol": 0.0, "RPBE": 0.0}}, {"defect": "Ru in place of Cu, with one Cu vacancy", "searched": {"PET-MAD": {"starts": 20, "forms": 6, "paths": 9}, "r²SCAN": {"forms": 6, "paths": 1}}, "forms": [{"form": "A", "Ru": {"neighbours_A": {"Cu": [2.54, 2.55, 2.55, 2.55, 2.55, 2.55, 2.56, 2.56, 2.56, 2.56, 2.56, 2.56]}, "next_atom_beyond_those_A": 3.56, "Voronoi_volume_A3": 11.8, "from_the_nearest_Cu_site_A": 0.02, "Bader_charge_e": -0.25, "moment_muB": -0.0}, "emptiest_Cu_site_before_it_was_emptied": {"neighbours_A": {"Cu": [2.53, 2.53, 2.53, 2.53, 2.53, 2.53, 2.53, 2.53, 2.53, 2.53, 2.53, 2.53]}, "next_atom_beyond_those_A": 3.58, "Voronoi_volume_A3": 11.4}, "nearest_atom_to_that_site_now_A": 2.48, "Ru_to_that_A": 4.36, "over_the_lowest_form_eV": {"r²SCAN": 0.0}}, {"form": "B", "Ru": {"neighbours_A": {"Cu": [2.55, 2.55, 2.55, 2.56, 2.56, 2.56, 2.56, 2.56, 2.56, 2.56, 2.56, 2.56]}, "next_atom_beyond_those_A": 3.57, "Voronoi_volume_A3": 11.8, "from_the_nearest_Cu_site_A": 0.01, "Bader_charge_e": -0.25, "moment_muB": 0.0}, "emptiest_Cu_site_before_it_was_emptied": {"neighbours_A": {"Cu": [2.53, 2.53, 2.53, 2.53, 2.53, 2.53, 2.53, 2.53, 2.53, 2.53, 2.53, 2.53]}, "next_atom_beyond_those_A": 3.58, "Voronoi_volume_A3": 11.4}, "nearest_atom_to_that_site_now_A": 2.49, "Ru_to_that_A": 5.65, "over_the_lowest_form_eV": {"r²SCAN": 0.05}}, {"form": "C", "Ru": {"neighbours_A": {"Cu": [2.55, 2.55, 2.55, 2.55, 2.56, 2.56, 2.56, 2.56, 2.56, 2.56, 2.56, 2.58]}, "next_atom_beyond_those_A": 3.57, "Voronoi_volume_A3": 11.8, "from_the_nearest_Cu_site_A": 0.01, "Bader_charge_e": -0.25, "moment_muB": -0.0}, "emptiest_Cu_site_before_it_was_emptied": {"neighbours_A": {"Cu": [2.53, 2.53, 2.53, 2.53, 2.53, 2.53, 2.53, 2.53, 2.53, 2.53, 2.53, 2.53]}, "next_atom_beyond_those_A": 3.58, "Voronoi_volume_A3": 11.4}, "nearest_atom_to_that_site_now_A": 2.46, "Ru_to_that_A": 5.04, "over_the_lowest_form_eV": {"r²SCAN": 0.1}}, {"form": "D", "Ru": {"neighbours_A": {"Cu": [2.52, 2.52, 2.52, 2.52, 2.55, 2.55, 2.57, 2.57, 2.58, 2.58, 2.58]}, "next_atom_beyond_those_A": 3.49, "Voronoi_volume_A3": 12.7, "from_the_nearest_Cu_site_A": 0.06, "Bader_charge_e": -0.23, "moment_muB": 0.0}, "emptiest_Cu_site_before_it_was_emptied": {"neighbours_A": {"Cu": [2.53, 2.53, 2.53, 2.53, 2.53, 2.53, 2.53, 2.53, 2.53, 2.53, 2.53, 2.53]}, "next_atom_beyond_those_A": 3.58, "Voronoi_volume_A3": 11.4}, "nearest_atom_to_that_site_now_A": 2.46, "Ru_to_that_A": 2.46, "over_the_lowest_form_eV": {"r²SCAN": 0.13}}], "lowest_form_over_the_lowest_state_of_Ru_here_eV": {"r²SCAN": 1.13, "PBEsol": 1.23, "RPBE": 0.98}, "main_hops": [{"hop": 1, "between_forms": ["D", "D"], "atoms_that_move_A": [["Ru", 2.4]], "Ru_at_the_top": {"neighbours_A": {"Cu": [2.41, 2.41, 2.41, 2.41, 2.73, 2.73, 2.73, 2.73]}, "next_atom_beyond_those_A": 3.28, "Voronoi_volume_A3": 14.8, "Bader_charge_e": -0.03, "moment_muB": 1.37}, "top_over_its_two_ends_eV": {"r²SCAN": [1.14, 1.14]}, "top_over_the_lowest_form_eV": {"r²SCAN": 1.26}}], "lowest_route_in_any_direction": {"hops_in_a_repeat": 5, "repeat_A": 2.53, "highest_hop": 1, "migration_barrier_eV": {"r²SCAN": 1.26, "PBEsol": 1.33, "RPBE": 1.22}}}, {"defect": "Ru as an interstitial, or on a site beside an interstitial Cu atom", "not_calculated": "The learned potential put this defect's forms, and any routes that it found, over 1 eV above another's."}], "at_the_boundary": [{"defect": "Ru on a site", "searched": {"PET-MAD": {"starts": 26, "forms": 10}, "r²SCAN": {"forms": 2}}, "forms": [{"form": "A", "Ru": {"height_A": 0.0, "neighbours_A": {"Cu": [2.65, 2.65, 2.66, 2.66, 2.68, 2.68, 2.68, 2.68, 2.68, 2.69, 2.69, 2.76, 2.77]}, "next_atom_beyond_those_A": 3.57, "Voronoi_volume_A3": 13.6, "from_the_nearest_Cu_site_A": 0.01, "Bader_charge_e": -0.15, "moment_muB": 0.8}, "over_the_lowest_form_eV": {"r²SCAN": 0.0}}], "lowest_form_over_the_lowest_state_of_Ru_here_eV": {"r²SCAN": 0.0, "PBEsol": 0.0, "RPBE": 0.0}}, {"defect": "Ru in place of Cu, with one Cu vacancy", "searched": {"PET-MAD": {"starts": 207, "forms": 165, "paths": 163}, "r²SCAN": {"forms": 19, "paths": 13, "further_tops_looked_at": 3}}, "forms": [{"form": "A", "Ru": {"height_A": 1.31, "neighbours_A": {"Cu": [2.47, 2.55, 2.58, 2.6, 2.65, 2.66, 2.67, 2.74, 2.83, 2.84, 2.91, 2.95, 2.97, 3.1]}, "next_atom_beyond_those_A": 3.33, "Voronoi_volume_A3": 13.8, "from_the_nearest_Cu_site_A": 0.57, "Bader_charge_e": -0.16, "moment_muB": -0.0}, "emptiest_Cu_site_before_it_was_emptied": {"height_A": 1.13, "neighbours_A": {"Cu": [2.27, 2.36, 2.41, 2.41, 2.45, 2.45, 2.51, 2.51, 2.53, 2.68]}, "next_atom_beyond_those_A": 3.32, "Voronoi_volume_A3": 11.3}, "nearest_atom_to_that_site_now_A": 1.77, "Ru_to_that_A": 1.97, "over_the_lowest_form_eV": {"r²SCAN": 0.0}}, {"form": "B", "Ru": {"height_A": 0.0, "neighbours_A": {"Cu": [2.63, 2.63, 2.64, 2.65, 2.65, 2.65, 2.67, 2.67, 2.67, 2.69, 2.71, 2.73, 2.77]}, "next_atom_beyond_those_A": 3.57, "Voronoi_volume_A3": 13.3, "from_the_nearest_Cu_site_A": 0.07, "Bader_charge_e": -0.19, "moment_muB": 0.44}, "emptiest_Cu_site_before_it_was_emptied": {"height_A": 1.13, "neighbours_A": {"Cu": [2.27, 2.36, 2.41, 2.41, 2.45, 2.45, 2.51, 2.51, 2.53, 2.68]}, "next_atom_beyond_those_A": 3.32, "Voronoi_volume_A3": 11.3}, "nearest_atom_to_that_site_now_A": 1.77, "Ru_to_that_A": 4.48, "over_the_lowest_form_eV": {"r²SCAN": 0.0}}, {"form": "C", "Ru": {"height_A": 1.28, "neighbours_A": {"Cu": [2.5, 2.51, 2.51, 2.54, 2.55, 2.55, 2.56, 2.62, 2.62, 2.67, 2.67]}, "next_atom_beyond_those_A": 3.26, "Voronoi_volume_A3": 12.7, "from_the_nearest_Cu_site_A": 0.05, "Bader_charge_e": -0.22, "moment_muB": 0.0}, "emptiest_Cu_site_before_it_was_emptied": {"height_A": 1.13, "neighbours_A": {"Cu": [2.27, 2.36, 2.41, 2.41, 2.45, 2.45, 2.51, 2.51, 2.53, 2.68]}, "next_atom_beyond_those_A": 3.32, "Voronoi_volume_A3": 11.3}, "nearest_atom_to_that_site_now_A": 1.75, "Ru_to_that_A": 2.48, "over_the_lowest_form_eV": {"r²SCAN": 0.17}}, {"form": "D", "Ru": {"height_A": 1.16, "neighbours_A": {"Cu": [2.34, 2.41, 2.45, 2.48, 2.5, 2.55, 2.55, 2.56, 2.62, 2.66, 2.95]}, "next_atom_beyond_those_A": 3.46, "Voronoi_volume_A3": 11.9, "from_the_nearest_Cu_site_A": 0.17, "Bader_charge_e": -0.28, "moment_muB": 0.0}, "emptiest_Cu_site_before_it_was_emptied": {"height_A": 1.13, "neighbours_A": {"Cu": [2.27, 2.36, 2.41, 2.41, 2.45, 2.45, 2.51, 2.51, 2.53, 2.68]}, "next_atom_beyond_those_A": 3.32, "Voronoi_volume_A3": 11.3}, "nearest_atom_to_that_site_now_A": 1.78, "Ru_to_that_A": 3.53, "over_the_lowest_form_eV": {"r²SCAN": 0.56}}, {"form": "E", "Ru": {"height_A": 1.25, "neighbours_A": {"Cu": [2.41, 2.41, 2.53, 2.54, 2.54, 2.54, 2.6, 2.62, 2.68, 2.72, 2.93, 2.95]}, "next_atom_beyond_those_A": 3.38, "Voronoi_volume_A3": 12.6, "from_the_nearest_Cu_site_A": 0.6, "Bader_charge_e": -0.21, "moment_muB": 0.0}, "emptiest_Cu_site_before_it_was_emptied": {"height_A": 1.74, "neighbours_A": {"Cu": [2.41, 2.41, 2.47, 2.49, 2.49, 2.59, 2.62, 2.66, 2.66, 2.66, 2.66]}, "next_atom_beyond_those_A": 3.33, "Voronoi_volume_A3": 12.5}, "nearest_atom_to_that_site_now_A": 1.25, "Ru_to_that_A": 1.86, "host_atoms_well_off_their_sites": 3, "over_the_lowest_form_eV": {"r²SCAN": 0.79}}], "lowest_form_over_the_lowest_state_of_Ru_here_eV": {"r²SCAN": 0.24, "PBEsol": 0.23, "RPBE": 0.17}, "main_hops": [{"hop": 1, "between_forms": ["one that isn't listed", "one that isn't listed"], "atoms_that_move_A": [["Cu", 1.76], ["Cu", 0.87]], "Cu_at_the_top": {"height_A": 1.98, "neighbours_A": {"Cu": [2.29, 2.36, 2.39, 2.4, 2.43, 2.46]}, "next_atom_beyond_those_A": 2.72, "Voronoi_volume_A3": 12.5, "Bader_charge_e": 0.03, "moment_muB": -0.0}, "top_over_the_lowest_form_eV": {"r²SCAN": 0.74}}, {"hop": 2, "between_forms": ["E", "D"], "atoms_that_move_A": [["Cu", 0.92]], "Cu_at_the_top": {"height_A": 1.29, "neighbours_A": {"Cu": [2.33, 2.34, 2.34, 2.35, 2.36, 2.38, 2.44, 2.54, 2.64, 2.68, 2.78]}, "next_atom_beyond_those_A": 3.61, "Voronoi_volume_A3": 10.7, "Bader_charge_e": -0.1, "moment_muB": -0.0}, "top": "Its higher end, as no barrier was found between the two.", "top_over_its_two_ends_eV": {"r²SCAN": [0.0, 0.23]}, "top_over_the_lowest_form_eV": {"r²SCAN": 0.79}}, {"hop": 3, "between_forms": ["E", "A"], "atoms_that_move_A": [["Ru", 1.42], ["Cu", 1.25], ["Cu", 0.95]], "Ru_at_the_top": {"height_A": 1.26, "neighbours_A": {"Cu": [2.41, 2.42, 2.52, 2.53, 2.53, 2.54, 2.58, 2.6, 2.65]}, "next_atom_beyond_those_A": 2.96, "Voronoi_volume_A3": 12.9, "Bader_charge_e": -0.2, "moment_muB": 0.0}, "top_over_its_two_ends_eV": {"r²SCAN": [0.01, 0.8]}, "top_over_the_lowest_form_eV": {"r²SCAN": 0.8}}, {"hop": 4, "between_forms": ["C", "D"], "atoms_that_move_A": [["Ru", 2.64], ["Cu", 2.49], ["Cu", 2.0]], "Ru_at_the_top": {"height_A": 1.26, "neighbours_A": {"Cu": [2.4, 2.4, 2.41, 2.42, 2.42, 2.42, 2.48, 2.57, 2.65, 2.7, 2.8]}, "next_atom_beyond_those_A": 3.69, "Voronoi_volume_A3": 11.3, "Bader_charge_e": -0.33, "moment_muB": 0.0}, "top_over_its_two_ends_eV": {"r²SCAN": [1.02, 0.63]}, "top_over_the_lowest_form_eV": {"r²SCAN": 1.2}}], "lowest_route_along_[001]": {"hops_in_a_repeat": 12, "repeat_A": {"[001]": 3.58, "[2-30]": 0.0}, "highest_hop": 3, "migration_barrier_eV": {"r²SCAN": 0.8, "PBEsol": 0.82, "RPBE": 0.63}}, "lowest_route_along_[2-30]": {"hops_in_a_repeat": 13, "repeat_A": {"[001]": 1.79, "[2-30]": 6.45}, "highest_hop": 4, "migration_barrier_eV": {"r²SCAN": 1.2, "PBEsol": 1.23, "RPBE": 0.9}}}, {"defect": "Ru as an interstitial, or on a site beside an interstitial Cu atom", "searched": {"PET-MAD": {"starts": 144, "forms": 45, "paths": 159}, "r²SCAN": {"forms": 7, "paths": 6}}, "forms": [{"form": "A", "Ru": {"height_A": 0.0, "neighbours_A": {"Cu": [2.66, 2.66, 2.66, 2.66, 2.67, 2.67, 2.68, 2.68, 2.74, 2.75, 2.75, 2.83, 2.83, 3.25, 3.26]}, "next_atom_beyond_those_A": 3.9, "Voronoi_volume_A3": 13.9, "from_the_nearest_Cu_site_A": 0.05, "Bader_charge_e": -0.13, "moment_muB": 0.75}, "Cu_atom_farthest_off_a_site": {"height_A": 0.0, "neighbours_A": {"Cu": [2.24, 2.24, 2.4, 2.4, 2.48, 2.48, 2.48, 2.49, 2.6, 2.76, 2.76]}, "next_atom_beyond_those_A": 3.42, "Voronoi_volume_A3": 10.9, "from_the_nearest_Cu_site_A": 1.75}, "Ru_to_that_A": 5.35, "host_atoms_well_off_their_sites": 1, "over_the_lowest_form_eV": {"r²SCAN": 0.0}}, {"form": "B", "Ru": {"height_A": 0.0, "neighbours_A": {"Cu": [2.45, 2.55, 2.55, 2.6, 2.6, 2.62, 2.68, 2.68, 2.75, 2.75, 2.81, 2.81]}, "next_atom_beyond_those_A": 3.18, "Voronoi_volume_A3": 13.2, "from_the_nearest_Cu_site_A": 0.27, "Bader_charge_e": -0.18, "moment_muB": -0.0}, "Cu_atom_farthest_off_a_site": {"height_A": 0.0, "neighbours_A": {"Cu": [2.24, 2.24, 2.39, 2.42, 2.42, 2.5, 2.5, 2.53, 2.83, 2.83], "Ru": [2.45]}, "next_atom_beyond_those_A": 3.35, "Voronoi_volume_A3": 10.8, "from_the_nearest_Cu_site_A": 1.76}, "Ru_to_that_A": 2.45, "host_atoms_well_off_their_sites": 1, "over_the_lowest_form_eV": {"r²SCAN": 0.14}}, {"form": "C", "Ru": {"height_A": 0.0, "neighbours_A": {"Cu": [2.51, 2.51, 2.53, 2.53, 2.55, 2.55, 2.56, 2.56, 2.59, 2.61, 2.61]}, "next_atom_beyond_those_A": 3.32, "Voronoi_volume_A3": 12.5, "from_the_nearest_Cu_site_A": 0.06, "Bader_charge_e": -0.22, "moment_muB": 0.0}, "Cu_atom_farthest_off_a_site": {"height_A": 0.0, "neighbours_A": {"Cu": [2.25, 2.25, 2.38, 2.4, 2.47, 2.47, 2.48, 2.48, 2.59, 2.76, 2.76]}, "next_atom_beyond_those_A": 3.42, "Voronoi_volume_A3": 10.8, "from_the_nearest_Cu_site_A": 1.75}, "Ru_to_that_A": 4.18, "host_atoms_well_off_their_sites": 1, "over_the_lowest_form_eV": {"r²SCAN": 0.32}}, {"form": "D", "Ru": {"height_A": 0.0, "neighbours_A": {"Cu": [2.33, 2.33, 2.47, 2.47, 2.54, 2.54, 2.54, 2.54, 2.64, 2.67, 2.68]}, "next_atom_beyond_those_A": 3.45, "Voronoi_volume_A3": 11.6, "from_the_nearest_Cu_site_A": 1.74, "Bader_charge_e": -0.28, "moment_muB": 0.0}, "over_the_lowest_form_eV": {"r²SCAN": 0.77}}], "lowest_form_over_the_lowest_state_of_Ru_here_eV": {"r²SCAN": 0.21, "PBEsol": 0.22, "RPBE": 0.21}, "main_hops": [{"hop": 1, "between_forms": ["B", "D"], "atoms_that_move_A": [["Cu", 1.89], ["Ru", 1.85]], "Ru_at_the_top": {"height_A": 0.0, "neighbours_A": {"Cu": [2.34, 2.35, 2.37, 2.49, 2.49, 2.53, 2.53, 2.6]}, "next_atom_beyond_those_A": 3.06, "Voronoi_volume_A3": 12.4, "Bader_charge_e": -0.23, "moment_muB": 0.0}, "top_over_its_two_ends_eV": {"r²SCAN": [1.09, 0.47]}, "top_over_the_lowest_form_eV": {"r²SCAN": 1.23}}, {"hop": 2, "between_forms": ["C", "D"], "atoms_that_move_A": [["Ru", 2.74], ["Cu", 2.69], ["Cu", 2.09]], "Ru_at_the_top": {"height_A": 0.0, "neighbours_A": {"Cu": [2.39, 2.39, 2.39, 2.39, 2.46, 2.46, 2.47, 2.55, 2.56, 2.85, 2.88]}, "next_atom_beyond_those_A": 3.39, "Voronoi_volume_A3": 11.6, "Bader_charge_e": -0.27, "moment_muB": -0.0}, "top_over_its_two_ends_eV": {"r²SCAN": [1.8, 1.35]}, "top_over_the_lowest_form_eV": {"r²SCAN": 2.12}}, {"hop": 3, "between_forms": ["one that isn't listed", "one that isn't listed"], "atoms_that_move_A": [["Ru", 2.43], ["Cu", 1.89], ["Cu", 1.79], ["Cu", 1.76]], "Ru_at_the_top": {"height_A": 0.0, "neighbours_A": {"Cu": [2.47, 2.48, 2.48, 2.48, 2.53, 2.53, 2.78, 2.79, 2.91, 2.92]}, "next_atom_beyond_those_A": 3.42, "Voronoi_volume_A3": 14.4, "Bader_charge_e": -0.12, "moment_muB": 0.91}, "top_over_the_lowest_form_eV": {"r²SCAN": 2.12}}], "lowest_route_along_[001]": {"hops_in_a_repeat": 3, "repeat_A": {"[001]": 3.58, "[2-30]": 0.0}, "highest_hop": 1, "migration_barrier_eV": {"r²SCAN": 1.23, "PBEsol": 1.28, "RPBE": 0.96}}, "lowest_route_along_[2-30]": {"hops_in_a_repeat": 6, "repeat_A": {"[001]": 1.79, "[2-30]": 6.45}, "highest_hop": 3, "migration_barrier_eV": {"r²SCAN": 2.12, "PBEsol": 2.23, "RPBE": 1.83}}}], "result": {"in the perfect crystal": {"carried_in_r²SCAN_by": "Ru in place of Cu, with one Cu vacancy", "activation_energy_eV": {"r²SCAN": 2.39, "PBEsol": 2.56, "RPBE": 2.2}}, "along [001]": {"carried_in_r²SCAN_by": "Ru in place of Cu, with one Cu vacancy", "activation_energy_eV": {"r²SCAN": 1.04, "PBEsol": 1.05, "RPBE": 0.8}}, "along [2-30]": {"carried_in_r²SCAN_by": "Ru in place of Cu, with one Cu vacancy", "activation_energy_eV": {"r²SCAN": 1.44, "PBEsol": 1.46, "RPBE": 1.07}}, "segregation_energy_eV_negative_if_bound": {"r²SCAN": -0.16, "PBEsol": -0.16, "RPBE": -0.04}, "easiest_top_over_the_lowest_state_in_the_perfect_crystal_eV": {"r²SCAN": 0.88, "PBEsol": 0.89, "RPBE": 0.77}, "easiest_direction_less_the_perfect_crystal_eV": {"r²SCAN": -1.35, "PBEsol": -1.51, "RPBE": -1.4}, "agreement": "The methods agree on the sign. In r²SCAN, PBEsol and RPBE the activation energy is lower along the boundary. They span 0.16 eV, or 11% of the largest.", "with_the_segregation_energy_counted": {"about": "That difference plus the segregation energy is the change in the activation energy of the flux of Ru, while it's dilute and in equilibrium with the perfect crystal. A strongly bound one soon fills its sites, and then gains less.", "easiest_direction_less_the_perfect_crystal_eV": {"r²SCAN": -1.52, "PBEsol": -1.68, "RPBE": -1.44}, "agreement": "The methods agree on the sign. In r²SCAN, PBEsol and RPBE that flux has a lower activation energy along the boundary. They span 0.24 eV, or 14% of the largest."}, "log10_rates": {"about": "The common logarithm of (kT/h) exp(−E/kT), per second, with that activation energy as E. The prefactor is assumed, and entropies and correlation are left out, so it may be off by a few powers of ten.", "at_100_C": {"easiest direction": {"r²SCAN": -1.2, "PBEsol": -1.3, "RPBE": 2.1, "spread": 3.4}, "perfect crystal": {"r²SCAN": -19.4, "PBEsol": -21.7, "RPBE": -16.8, "spread": 4.9}}, "at_400_C": {"easiest direction": {"r²SCAN": 5.4, "PBEsol": 5.3, "RPBE": 7.2, "spread": 1.9}, "perfect crystal": {"r²SCAN": -4.7, "PBEsol": -6.0, "RPBE": -3.3, "spread": 2.7}}}}, "structures": {"of": "Ru in place of Cu, with one Cu vacancy, at the boundary, relaxed in r²SCAN", "cell_A": [[5.3635, 6.4461, 0.0], [-5.3635, 6.4461, 0.0], [0.0, 0.0, 25.2424]], "boundary_at_z_A": 12.62, "symbols": "Cu Cu Cu Cu Cu Cu Cu Cu Cu Cu Cu Cu Cu Cu Cu Cu Cu Cu Cu Cu Cu Cu Cu Cu Cu Cu Cu Cu Cu Cu Cu Cu Cu Cu Cu Cu Cu Cu Cu Cu Cu Cu Cu Cu Cu Cu Cu Cu Cu Cu Cu Cu Cu Cu Cu Cu Cu Cu Cu Cu Cu Cu Cu Cu Cu Cu Cu Cu Cu Cu Cu Cu Cu Cu Cu Cu Cu Cu Cu Cu Cu Cu Cu Cu Cu Cu Cu Cu Cu Cu Cu Cu Cu Cu Cu Cu Cu Cu Cu Cu Cu Cu Cu Cu Cu Cu Cu Cu Cu Cu Cu Cu Cu Cu Cu Cu Cu Cu Cu Cu Cu Cu Cu Cu Cu Cu Cu Cu Cu Cu Cu Cu Cu Cu Cu Cu Cu Cu Cu Cu Cu Cu Cu Cu Cu Cu Cu Cu Ru", "lowest_form_A": [[-0.0, 8.95, 0.0], [1.79, 12.72, 0.0], [-0.0, 11.37, 1.13], [1.79, 7.45, 1.27], [1.79, 9.88, 1.74], [1.79, 9.88, 23.51], [1.79, 7.45, 23.97], [-0.0, 11.37, 24.11], [1.79, 2.5, 0.0], [3.58, 6.27, 0.0], [1.79, 4.93, 1.13], [3.58, 1.01, 1.27], [3.58, 3.43, 1.74], [3.58, 3.43, 23.51], [3.58, 1.01, 23.97], [1.79, 4.93, 24.11], [3.58, 8.95, 0.0], [5.36, 12.72, 0.0], [3.58, 11.37, 1.13], [5.36, 7.45, 1.27], [5.36, 9.88, 1.74], [5.36, 9.88, 23.51], [5.36, 7.45, 23.97], [3.58, 11.37, 24.11], [1.79, 12.38, 2.46], [-0.0, 8.44, 2.73], [-0.0, 10.86, 3.45], [1.78, 6.93, 3.83], [1.78, 9.38, 4.3], [1.79, 11.85, 4.91], [-0.01, 7.9, 5.28], [-0.02, 10.35, 5.9], [-1.79, 6.37, 6.33], [1.77, 8.88, 6.77], [1.78, 11.3, 7.41], [-0.03, 7.37, 7.77], [-0.05, 9.84, 8.44], [0.01, 12.31, 8.82], [1.76, 8.39, 9.16], [1.7, 10.75, 10.01], [-0.01, 6.85, 10.18], [-0.02, 11.87, 11.37], [1.81, 7.94, 11.43], [-0.0, 6.69, 12.55], [1.78, 10.47, 12.61], [1.76, 8.13, 13.69], [0.02, 12.04, 13.91], [-0.06, 9.59, 14.25], [-0.07, 7.09, 14.96], [1.79, 10.99, 15.3], [1.76, 8.57, 16.01], [0.03, 12.52, 16.4], [-0.02, 10.04, 16.84], [-0.03, 7.54, 17.43], [1.79, 11.48, 17.84], [1.77, 9.02, 18.44], [-1.79, 6.52, 18.9], [-0.01, 10.48, 19.34], [-0.01, 8.0, 19.94], [1.79, 11.95, 20.34], [1.78, 9.46, 20.93], [1.78, 7.0, 21.41], [-0.0, 10.91, 21.79], [-0.0, 8.47, 22.51], [1.79, 12.42, 22.78], [3.58, 5.94, 2.46], [1.79, 1.99, 2.72], [1.79, 4.41, 3.45], [3.58, 0.48, 3.83], [3.58, 2.93, 4.31], [3.58, 5.42, 4.9], [1.8, 1.45, 5.28], [1.81, 3.91, 5.89], [0.01, -0.05, 6.33], [3.58, 2.42, 6.83], [3.58, 4.9, 7.39], [1.82, 0.92, 7.76], [1.84, 3.39, 8.41], [1.8, 5.86, 8.83], [3.58, 1.9, 9.38], [3.57, 4.38, 9.95], [1.81, 0.42, 10.18], [1.82, 5.42, 11.37], [2.15, 2.79, 11.31], [1.79, 0.22, 12.56], [3.56, 4.25, 12.77], [3.57, 1.73, 13.25], [1.76, 5.61, 13.9], [1.84, 3.15, 14.29], [1.86, 0.63, 14.97], [3.58, 4.61, 15.35], [3.57, 2.13, 15.88], [1.76, 6.07, 16.4], [1.81, 3.59, 16.86], [1.82, 1.1, 17.44], [3.58, 5.07, 17.85], [3.58, 2.57, 18.4], [0.01, 0.08, 18.9], [1.8, 4.03, 19.35], [1.8, 1.56, 19.94], [3.58, 5.51, 20.34], [3.58, 3.01, 20.92], [3.58, 0.55, 21.41], [1.79, 4.46, 21.79], [1.79, 2.03, 22.51], [3.58, 5.97, 22.78], [5.36, 12.38, 2.46], [3.58, 8.44, 2.73], [3.58, 10.85, 3.45], [5.37, 6.93, 3.83], [5.37, 9.38, 4.3], [5.37, 11.85, 4.91], [3.58, 7.91, 5.27], [3.58, 10.35, 5.89], [1.78, 6.4, 6.33], [5.38, 8.88, 6.76], [5.38, 11.31, 7.41], [3.57, 7.39, 7.73], [3.58, 9.85, 8.38], [3.58, 12.27, 8.84], [5.38, 8.38, 9.14], [5.46, 10.75, 9.98], [3.6, 6.91, 10.16], [3.59, 9.44, 10.93], [3.58, 11.88, 11.34], [5.42, 8.02, 11.43], [3.6, 6.78, 12.61], [5.39, 10.47, 12.62], [5.4, 8.11, 13.7], [3.58, 12.01, 13.85], [3.58, 9.57, 14.32], [3.57, 7.1, 15.04], [5.37, 11.0, 15.3], [5.39, 8.58, 16.01], [3.58, 12.47, 16.4], [3.58, 10.01, 16.87], [3.58, 7.55, 17.47], [5.36, 11.48, 17.85], [5.38, 9.01, 18.44], [1.78, 6.53, 18.9], [3.58, 10.46, 19.35], [3.58, 8.01, 19.95], [5.36, 11.95, 20.34], [5.37, 9.46, 20.93], [5.37, 7.0, 21.41], [3.58, 10.91, 21.79], [3.58, 8.47, 22.51], [5.36, 12.42, 22.78], [-0.3, 9.23, 11.31]], "top_of_the_easiest_route_A": [[0.0, 8.95, 0.0], [1.79, 12.72, 0.0], [0.0, 11.37, 1.13], [1.79, 7.45, 1.27], [1.79, 9.88, 1.74], [1.79, 9.88, 23.51], [1.79, 7.45, 23.97], [0.0, 11.37, 24.11], [1.79, 2.5, 0.0], [3.58, 6.27, 0.0], [1.79, 4.93, 1.13], [3.58, 1.01, 1.27], [3.58, 3.43, 1.74], [3.58, 3.43, 23.51], [3.58, 1.01, 23.97], [1.79, 4.93, 24.11], [3.58, 8.95, 0.0], [5.36, 12.72, 0.0], [3.58, 11.37, 1.13], [5.36, 7.45, 1.27], [5.36, 9.88, 1.74], [5.36, 9.88, 23.51], [5.36, 7.45, 23.97], [3.58, 11.37, 24.11], [1.78, 12.38, 2.46], [-0.0, 8.43, 2.72], [-0.0, 10.84, 3.46], [1.8, 6.92, 3.82], [1.79, 9.36, 4.28], [1.78, 11.82, 4.91], [-0.0, 7.88, 5.24], [-0.01, 10.31, 5.91], [-1.8, 6.37, 6.3], [1.8, 8.85, 6.71], [1.77, 11.27, 7.44], [-0.01, 7.38, 7.68], [-0.0, 9.86, 8.53], [-0.01, 12.26, 9.03], [1.8, 8.34, 9.04], [2.02, 10.72, 9.99], [-0.04, 6.9, 10.12], [0.03, 10.96, 11.4], [-0.03, 6.87, 12.6], [2.06, 10.63, 12.76], [1.84, 8.21, 13.67], [-0.02, 12.12, 13.72], [-0.01, 9.69, 14.12], [-0.01, 7.22, 15.03], [1.77, 11.06, 15.29], [1.82, 8.62, 16.01], [0.01, 12.52, 16.37], [-0.01, 10.05, 16.81], [-0.0, 7.59, 17.47], [1.78, 11.51, 17.84], [1.8, 9.04, 18.44], [-1.8, 6.56, 18.91], [0.0, 10.49, 19.34], [0.0, 8.02, 19.95], [1.78, 11.97, 20.34], [1.79, 9.47, 20.94], [1.79, 7.01, 21.41], [0.0, 10.92, 21.78], [0.0, 8.48, 22.51], [1.79, 12.42, 22.79], [3.58, 5.93, 2.46], [1.78, 1.98, 2.72], [1.79, 4.4, 3.44], [3.56, 0.47, 3.82], [3.57, 2.91, 4.29], [3.59, 5.38, 4.92], [1.77, 1.43, 5.28], [1.79, 3.89, 5.87], [0.01, -0.12, 6.36], [3.56, 2.41, 6.76], [3.59, 4.83, 7.45], [1.76, 0.87, 7.76], [1.74, 3.35, 8.37], [1.71, 5.81, 8.77], [3.55, 1.91, 9.12], [3.37, 4.3, 10.01], [2.03, 0.41, 10.17], [1.55, 2.72, 11.36], [1.62, 5.47, 11.36], [4.1, 2.29, 11.37], [1.97, 0.27, 12.56], [3.33, 4.21, 12.73], [3.51, 1.78, 13.59], [1.71, 5.69, 13.96], [1.72, 3.2, 14.37], [1.76, 0.68, 14.96], [3.58, 4.62, 15.29], [3.54, 2.18, 15.96], [1.8, 6.12, 16.42], [1.79, 3.64, 16.89], [1.77, 1.14, 17.44], [3.59, 5.07, 17.84], [3.57, 2.6, 18.43], [0.0, 0.1, 18.9], [1.79, 4.06, 19.36], [1.78, 1.58, 19.95], [3.58, 5.52, 20.34], [3.58, 3.02, 20.93], [3.57, 0.57, 21.41], [1.79, 4.48, 21.79], [1.79, 2.04, 22.51], [3.58, 5.98, 22.79], [5.36, 12.38, 2.46], [3.58, 8.43, 2.72], [3.58, 10.84, 3.44], [5.37, 6.91, 3.83], [5.37, 9.37, 4.3], [5.37, 11.85, 4.88], [3.6, 7.87, 5.27], [3.58, 10.33, 5.87], [1.8, 6.37, 6.31], [5.37, 8.82, 6.8], [5.36, 11.28, 7.33], [3.62, 7.31, 7.74], [3.64, 9.77, 8.35], [3.64, 12.24, 8.75], [5.38, 8.31, 9.33], [5.37, 10.73, 9.94], [3.32, 6.92, 10.17], [3.87, 9.18, 11.37], [3.73, 11.87, 11.36], [5.35, 6.99, 11.34], [3.36, 6.78, 12.56], [5.38, 10.66, 12.79], [5.38, 8.19, 13.4], [3.65, 12.12, 13.97], [3.66, 9.63, 14.39], [3.62, 7.12, 14.98], [5.37, 11.11, 15.42], [5.37, 8.61, 15.93], [3.56, 12.57, 16.43], [3.59, 10.08, 16.89], [3.61, 7.58, 17.45], [5.37, 11.55, 17.89], [5.37, 9.06, 18.42], [1.8, 6.56, 18.91], [3.58, 10.5, 19.36], [3.59, 8.03, 19.95], [5.36, 11.98, 20.35], [5.37, 9.48, 20.93], [5.36, 7.01, 21.41], [3.57, 10.92, 21.79], [3.58, 8.48, 22.51], [5.36, 12.42, 22.79], [1.26, 8.67, 11.36]]}, "notes_on_the_results": {"doubts": ["For Ru in place of Cu, with one Cu vacancy, at the boundary: its highest hop along [2-30] moves 3 atoms at once, by 7.1 Å in all, in a cell only 8.4 Å wide, so its barrier may depend on that width.", "For Ru as an interstitial, or on a site beside an interstitial Cu atom, at the boundary: its highest hop along [2-30] moves 4 atoms at once, by 7.9 Å in all, in a cell only 8.4 Å wide, so its barrier may depend on that width."]}, "run_times": ["search for forms and paths on the learned potential PET-MAD, 20 runs (107 to 151 atoms): 1 to 2,925 s each on 8 vCPUs (AMD EPYC, AMD EPYC 9755, Intel Xeon).", "search for forms and paths on the learned potential PET-MAD, 3 runs (149 to 151 atoms): 48 to 2,695 s each on 16 vCPUs (AMD EPYC, AMD EPYC 9755).", "force constants on the learned potential PET-MAD, from which DFT's optimiser starts, 31 runs (149 to 151 atoms): 54 to 288 s each on 8 vCPUs (AMD EPYC 9755).", "r²SCAN relaxations of forms, paths and saddles in the DFT code, 34 runs (149 to 151 atoms): 13 to 187 s each on one H100.", "r²SCAN single point, with a search for lower electronic states, in the DFT code, 22 runs (107 to 151 atoms): 31 to 100 s each on one H100.", "PBEsol stresses of the perfect crystal, for its lattice, in the DFT code (1 atoms): 4 s on 16 vCPUs (AMD EPYC).", "PBEsol single point, with a search for lower electronic states, in the DFT code, 14 runs (107 to 151 atoms): 20 to 32 s each on one H100.", "RPBE stresses of the perfect crystal, for its lattice, in the DFT code (1 atoms): 5 s on 16 vCPUs (AMD EPYC).", "RPBE single point, with a search for lower electronic states, in the DFT code, 14 runs (107 to 151 atoms): 22 to 50 s each on one H100.", "r²SCAN single point, with a search for lower electronic states, in the DFT code (150 atoms): 49 s on one H200.", "PBEsol single point, with a search for lower electronic states, in the DFT code (150 atoms): 27 s on one H200.", "RPBE single point, with a search for lower electronic states, in the DFT code (150 atoms): 25 s on one H200.", "r²SCAN relaxations of forms, paths and saddles in the DFT code, 7 runs (107 to 108 atoms): 572 to 1,474 s each on 8 vCPUs (AMD EPYC 9755).", "r²SCAN single point, with a search for lower electronic states, in the DFT code (108 atoms): 371 s on 16 vCPUs (AMD EPYC).", "PBEsol single point, with a search for lower electronic states, in the DFT code (108 atoms): 311 s on 8 vCPUs (AMD EPYC).", "RPBE single point, with a search for lower electronic states, in the DFT code (108 atoms): 339 s on 8 vCPUs (AMD EPYC)."]}